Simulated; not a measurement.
{"formula": "Sc3Pd2Pt", "space_group": "P4/mmm", "property": "relaxed structure and formation energy", "method": {"name": "r²SCAN", "program": "dft", "known_error": "On alloys and other crystals with few anions or none in our tests, it missed measured formation enthalpies by 0.05 eV per atom and volumes by 1.5% on average. Its competing phases and elements may have used any of our builds. Put on one zero, their energies agreed within 0.13 meV per atom in nine of ten, but about one magnetic run in fifty ended in another state."}, "notes": ["A learned potential took the relaxation's first steps, and DFT finished it. No distortion of lower symmetry was looked for, except any that an order of spins or orbitals brings, so the crystal may be unstable against one.", "The values with spin–orbit coupling rest on a further run, with no atom moved. All the others leave it out.", "The hull is built from a list of measured and predicted phases of these elements, in the same method. Most of those were relaxed by a learned potential and then loosely by DFT, which in a few left the potential's cell as it was.", "In our tests the cohesive energies of 22 transition metals missed by 0.4 eV per atom on average, and a compound carries its elements' errors in proportion.", "The states at the Fermi level are averaged over about 0.1 eV.", "A label such as Sc1 counts that element's sites, in the structure's order.", "The formation energy is relative to hcp Sc (ferromagnetic in r²SCAN, unlike the real metal; the moments lower that metal by about 40 meV per Sc atom), fcc Pd (ferromagnetic in r²SCAN, unlike the real metal; the moments lower that metal by about 10 meV per Pd atom) and fcc Pt."], "caution": "Some of these results are doubtful; see the notes after them.", "structure": {"cell": {"a": 3.288, "c": 9.886}, "sites": [["Sc", "1a", 0, 0, 0], ["Sc", "2g", 0, 0, 0.3356], ["Pd", "2h", 0.5, 0.5, 0.167], ["Pt", "1d", 0.5, 0.5, 0.5]], "relaxed_in": "r²SCAN", "before_relaxation": {"source": "a calculated one from the Alexandria database", "space_group": "P4/mmm", "cell": {"a": 3.283, "c": 10.054}, "sites": [["Sc", "1a", 0, 0, 0], ["Sc", "2g", 0, 0, 0.3354], ["Pd", "2h", 0.5, 0.5, 0.167], ["Pt", "1d", 0.5, 0.5, 0.5]]}}, "values": {"formation_energy_eV_per_atom": -1.045, "energy_above_hull_meV_per_atom": 14, "cohesive_energy_eV_per_atom": 5.37, "band_gap_eV": 0.0, "states_at_fermi_level_per_eV_per_atom": 0.57, "unenhanced_sommerfeld_coefficient_mJ_per_K2_per_mol_of_atoms": 1.35, "density_g_per_cm3": 8.43, "volume_Å3_per_atom": 17.82, "magnetic_order": "none", "formation_energy_with_spin_orbit_eV_per_atom": -1.036, "band_gap_with_spin_orbit_eV": 0.0, "states_at_fermi_level_with_spin_orbit_per_eV_per_atom": 0.58, "dimensions_of_bonding": 3, "is_polar": false, "nearest_neighbours_Å": {"Sc–Pt": 2.84, "Sc–Pd": 2.85}, "neighbours": {"Sc1": "8 Pd at 2.85 Å and 6 Sc (4 at 3.29 and 2 at 3.32 Å)", "Sc2": "4 Pt at 2.84 Å, 4 Pd at 2.86 Å and 6 Sc (1 at 3.25, 4 at 3.29 and 1 at 3.32 Å)", "Pd": "8 Sc (4 at 2.85 and 4 at 2.86 Å), 5 Pd (4 at 3.29 and 1 at 3.30 Å) and 1 Pt at 3.29 Å", "Pt": "8 Sc at 2.84 Å, 4 Pt at 3.29 Å and 2 Pd at 3.29 Å"}, "lowest_mixture_of_other_formulas": [{"formula": "Sc4Pd3Pt", "space_group": "R-3m", "share_of_atoms": 0.667, "formation_energy_eV_per_atom": -1.022, "structure_is_from": "Alexandria"}, {"formula": "Sc2PdPt", "space_group": "Fm-3m", "share_of_atoms": 0.333, "formation_energy_eV_per_atom": -1.134, "structure_is_from": "the Materials Project"}], "energy_above_that_mixture_meV_per_atom": 14}, "notes_on_the_results": {"notes": ["Another structure of this formula, one from Alexandria in space group P-3m1, lies 14 meV per atom below the crystal. That structure has a formation energy of −1.060 eV per atom and 17.8 Å³ per atom, and is listed with 12 atoms in its primitive cell. On its own mesh of k-points, that structure's gap is zero in r²SCAN.", "No lower state came from starting with parallel or opposed spins."]}, "run_times": {"relaxation_and_ground_state": ["The learned potential PET-MAD, first guess at the structure, which DFT may not use (6 atoms): 12 s on 4 vCPUs (AMD EPYC).", "r²SCAN single point, 12 runs: from 9 s (6 atoms, 100 k-points, spin-polarised) to 35 s (12 atoms, 144 k-points, spin-polarised, light settings) on 4 vCPUs (Intel Xeon), summing to 4.1 min.", "r²SCAN relaxation (6 atoms, 384 k-points, 5 steps): 16 s on 4 vCPUs (Intel Xeon).", "r²SCAN single point with band energies (6 atoms, 392 k-points, bands at 205 k-points): 35 s on 4 vCPUs (Intel Xeon).", "r²SCAN single point with density of states (6 atoms, 243 k-points, 1,944-point k-mesh for the density of states): 22 s on 4 vCPUs (Intel Xeon).", "r²SCAN+SOC single point with density of states (6 atoms, 243 k-points, 1,944-point k-mesh for the density of states): 26 s on 16 vCPUs (Intel Xeon).", "Together these used 29 vCPU-minutes."]}}